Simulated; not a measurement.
{"material": "amorphous SiO₂/largely crystalline HfO₂ with an oxide layer of 75% Li and 25% Pb", "family": "dipole layers between amorphous silica and largely crystalline hafnia", "design": {"dopant": "Li", "codopant": "Pb", "share": 25}, "added_cations_1e14_per_cm2": {"Li": 5.44, "Pb": 1.81}, "method": "Learned potentials made this structure. NEP89 quenched the two films, and PET-MAD relaxed them, and then, with every mass set to 25 u, melted the middle of the stack at 5000 K, held it at 3200 K for 4.5 ps, cooled it to 1400 K in 9 ps and then to 100 K, and relaxed it. r²SCAN at 500 eV (PAW, Γ point, dipole correction) then relaxed it for up to 12 steps, towards 0.12 eV/Å. Atoms tagged 0 stayed where the potentials put them, and those tagged 2 moved as one body. The undoped stacks' and crystalline oxides' values were calculated beforehand in the DFT code, with the same PAW files. A threshold shift is the vacuum step of a blank, which is the same stack with a layer of HfO₂, less this stack's.", "check_against_measurements": "This method missed its check: for six elements, differences between mean shifts were 0.32 V off, where 0.25 was allowed and predicting no change gives 0.44. That supports a large change's direction, and not its size. The other quantities are unchecked. No measured shift was compared for Li. No measured shift was compared for Pb.", "limits": "There is no silicon channel, gate metal or fixed charge, and the layer was put at the interface by hand. The potentials have no explicit long-range electrostatics. PET-MAD's energies favour large dipoles more than r²SCAN's do, so it probably exaggerates differences between layers. The slab's free faces can set its gap. The melt's height is fixed by an assumed volume for each oxide, which the added thickness mostly repeats.", "note": "This is one small glass. Its step scatters from glass to glass by 0.6 to 1.2 V, depending on the layer, so only the mean of many is a prediction. A state's shares are as the DFT code divides it among the atoms, and another division would give other shares.", "zero_of_the_shifts": "The blank only adds HfO₂ to HfO₂, which should shift nothing, yet its vacuum step lies 0.26 ± 0.05 V from that of the stack with no layer, for an unknown cause. So the zero of these shifts is unsure by about that much, and those from the blank were mostly more negative than the measured ones.", "threshold_shift_of_all_cells_V": {"mean": -0.996, "standard_error": 0.079, "cells": 126, "mean_from_the_stack_with_no_layer": -0.726}, "r2SCAN": {"vacuum_step_hafnia_less_silica_eV": 0.75, "slab_gap_eV": 3.194, "highest_filled_state_shares": {"O": 0.94, "Si": 0.0, "Hf": 0.05, "Pb": 0.0, "Li": 0.0}, "lowest_empty_state_shares": {"O": 0.66, "Si": 0.31, "Hf": 0.0, "Pb": 0.0, "Li": 0.03}, "threshold_shift_V": -2.753, "largest_force_left_eV_per_angstrom": 0.119, "dopants": {"Li": {"effective_coordination_number": 3.1, "oxygen_bond_angstrom": 1.961, "share_of_its_oxygens_on_Si": 0.53, "share_of_its_oxygens_on_Hf": 0.68}, "Pb": {"effective_coordination_number": 4.31, "oxygen_bond_angstrom": 2.404, "share_of_its_oxygens_on_Si": 0.67, "share_of_its_oxygens_on_Hf": 0.56}}, "Si_O_Si_bridges": 43, "oxygens_on_one_Si": 10, "O_O_bonds": 0}, "structure_from_the_learned_potentials": {"cell_angstrom": [10.5, 10.5, 29.0], "elements": "O O Si O Si Si Si O O O O Si O O O O O O O Si O Si O Si O Si Si O O Si O Si O O O O O Si O O Si O Si Si O O Si O O O O Si Si O O O Si O Si O O O O O O O O Si O Si Si O Hf O O Hf O Hf O O Hf O Hf O O O O O Hf Hf O O Hf O O O O Hf O O Hf O O O O O O O Hf Hf O O O O Hf O Hf O Hf Hf O O Hf Hf Hf O O Hf O O Hf O Hf O O O O Hf O Hf O O O O Pb Li Pb O Li O O Li Li Li O Li O", "tags": "0111000110110110100101010110110110111100010001011111101100011000100111012211111112222121122112112121121111221221212222211222112122222111221121211111111111111", "positions_angstrom": [[1.367, 3.552, 9.446], [0.795, 5.412, 11.224], [6.871, 4.847, 9.945], [4.744, 4.037, 12.844], [2.68, 0.043, 7.65], [1.785, 3.06, 7.949], [7.221, 2.867, 6.334], [5.182, 9.33, 13.345], [8.994, 9.812, 11.364], [1.906, 1.447, 7.882], [6.746, 0.355, 11.876], [5.116, 8.183, 12.183], [5.672, 4.278, 9.038], [1.355, 6.415, 16.196], [4.669, 6.724, 12.754], [3.459, 10.0, 8.996], [3.027, 2.64, 14.445], [0.466, 3.497, 7.024], [2.461, 7.602, 8.976], [1.77, 3.486, 13.829], [6.526, 1.433, 5.933], [1.397, 6.342, 14.599], [8.234, 2.994, 7.686], [7.417, 9.657, 11.017], [9.153, 5.465, 6.957], [4.626, 5.315, 11.886], [9.887, 3.232, 16.016], [6.089, 9.77, 7.167], [0.034, 8.938, 15.068], [6.04, 0.256, 13.365], [8.081, 5.749, 9.275], [10.414, 9.012, 11.271], [1.803, 3.236, 12.205], [5.876, 3.805, 6.547], [0.387, 3.036, 14.566], [9.937, 7.492, 11.494], [5.995, 5.608, 11.059], [1.847, 4.241, 10.909], [10.291, 7.312, 8.27], [7.688, 7.738, 7.745], [4.943, 3.433, 7.858], [8.876, 4.446, 15.875], [8.811, 6.591, 8.077], [9.366, 3.856, 6.804], [3.839, 0.305, 6.503], [3.924, 8.522, 11.122], [5.399, 0.698, 6.899], [3.335, 4.979, 10.913], [9.628, 2.511, 11.477], [8.836, 5.124, 12.113], [2.108, 7.685, 13.981], [10.15, 6.042, 12.177], [8.493, 3.521, 11.972], [5.242, 8.067, 8.957], [7.522, 3.526, 10.613], [2.215, 5.02, 14.111], [3.756, 8.474, 9.528], [8.5, 3.417, 5.415], [6.584, 8.789, 8.334], [5.032, 1.485, 13.469], [0.0, 6.211, 13.746], [1.533, 9.385, 7.354], [3.312, 3.668, 7.647], [7.314, 9.8, 9.383], [7.155, 0.264, 14.523], [0.505, 9.265, 9.747], [5.182, 1.82, 8.09], [1.301, 9.122, 14.068], [7.842, 2.981, 13.331], [4.601, 2.932, 14.01], [1.046, 8.33, 8.533], [0.873, 9.514, 12.503], [8.397, 9.636, 22.051], [4.899, 0.571, 23.578], [6.597, 0.391, 18.67], [1.208, 9.282, 16.893], [7.689, 9.306, 17.068], [5.086, 3.865, 17.267], [1.041, 9.385, 19.907], [4.812, 6.407, 20.158], [7.261, 0.719, 16.601], [10.144, 5.504, 21.769], [1.392, 4.385, 22.055], [3.147, 0.248, 21.766], [3.145, 5.495, 21.76], [5.265, 0.113, 16.448], [10.147, 0.253, 21.758], [1.558, 4.284, 19.88], [1.33, 5.247, 18.002], [6.646, 6.971, 23.151], [1.394, 0.57, 23.579], [10.177, 8.318, 17.654], [4.496, 0.325, 18.367], [1.392, 3.012, 23.529], [1.816, 7.014, 19.036], [0.459, 3.517, 17.193], [4.891, 3.013, 23.533], [6.523, 5.725, 19.402], [3.144, 2.969, 21.573], [5.424, 7.833, 18.132], [6.841, 2.338, 19.576], [8.394, 5.824, 23.585], [3.261, 4.497, 17.849], [10.045, 5.754, 18.698], [6.39, 5.33, 17.446], [7.944, 4.271, 19.885], [10.145, 8.226, 21.572], [6.645, 8.225, 21.568], [7.018, 8.893, 18.964], [10.146, 6.974, 23.157], [4.896, 5.822, 23.574], [3.142, 9.231, 17.743], [10.147, 2.977, 21.571], [5.312, 3.942, 19.472], [3.147, 6.968, 23.148], [3.146, 8.221, 21.564], [10.147, 1.72, 23.153], [6.647, 0.252, 21.761], [6.647, 1.718, 23.156], [3.015, 2.877, 19.436], [0.498, 0.429, 17.475], [8.397, 0.57, 23.579], [1.396, 9.635, 22.05], [3.146, 1.718, 23.157], [10.177, 7.636, 19.476], [6.598, 2.516, 17.516], [8.395, 8.265, 23.524], [3.645, 7.795, 19.482], [4.895, 8.263, 23.522], [8.398, 3.012, 23.527], [4.895, 4.38, 22.054], [6.647, 5.5, 21.763], [8.396, 4.387, 22.056], [6.611, 8.307, 11.477], [8.808, 1.797, 19.362], [8.763, 9.533, 19.896], [1.398, 8.264, 23.523], [4.897, 9.634, 22.05], [1.568, 1.602, 19.695], [10.422, 0.573, 19.395], [1.398, 5.823, 23.58], [2.209, 10.074, 15.031], [6.641, 2.973, 21.576], [3.596, 1.972, 17.591], [9.335, 1.196, 13.58], [8.832, 2.363, 9.737], [4.752, 8.43, 16.055], [7.999, 7.136, 19.297], [8.599, 5.328, 17.458], [8.995, 1.819, 15.977], [4.841, 9.436, 19.951], [7.393, 3.954, 14.903], [9.816, 3.612, 19.568], [2.827, 1.292, 15.877], [4.731, 1.623, 19.868], [9.074, 8.434, 16.159], [5.396, 3.49, 15.277]]}, "structure_after_r2SCAN": {"cell_angstrom": [10.5, 10.5, 29.0], "elements": "O O Si O Si Si Si O O O O Si O O O O O O O Si O Si O Si O Si Si O O Si O Si O O O O O Si O O Si O Si Si O O Si O O O O Si Si O O O Si O Si O O O O O O O O Si O Si Si O Hf O O Hf O Hf O O Hf O Hf O O O O O Hf Hf O O Hf O O O O Hf O O Hf O O O O O O O Hf Hf O O O O Hf O Hf O Hf Hf O O Hf Hf Hf O O Hf O O Hf O Hf O O O O Hf O Hf O O O O Pb Li Pb O Li O O Li Li Li O Li O", "tags": "0111000110110110100101010110110110111100010001011111101100011000100111012211111112222121122112112121121111221221212222211222112122222111221121211111111111111", "positions_angstrom": [[1.367, 3.552, 9.446], [0.783, 5.426, 11.16], [6.872, 4.853, 9.947], [4.746, 3.984, 12.66], [2.68, 0.043, 7.65], [1.785, 3.06, 7.949], [7.221, 2.867, 6.334], [5.195, 9.34, 13.302], [8.983, 9.811, 11.348], [1.906, 1.447, 7.882], [6.697, 0.362, 11.777], [5.125, 8.177, 12.17], [5.672, 4.278, 9.038], [1.485, 6.43, 16.033], [4.68, 6.716, 12.734], [3.459, 10.0, 8.996], [3.07, 2.66, 14.342], [0.466, 3.497, 7.024], [2.461, 7.602, 8.976], [1.823, 3.494, 13.709], [6.526, 1.433, 5.933], [1.46, 6.356, 14.443], [8.234, 2.994, 7.686], [7.412, 9.647, 11.008], [9.153, 5.465, 6.957], [4.616, 5.338, 11.822], [9.958, 3.227, 15.862], [6.089, 9.77, 7.167], [0.095, 8.897, 14.916], [6.066, 0.256, 13.296], [8.081, 5.749, 9.275], [10.398, 9.012, 11.249], [1.849, 3.215, 12.096], [5.876, 3.805, 6.547], [0.435, 3.048, 14.409], [9.907, 7.494, 11.444], [5.988, 5.662, 11.006], [1.857, 4.276, 10.866], [10.291, 7.312, 8.27], [7.688, 7.738, 7.745], [4.943, 3.433, 7.858], [8.97, 4.453, 15.704], [8.811, 6.591, 8.077], [9.366, 3.856, 6.804], [3.839, 0.305, 6.503], [3.931, 8.518, 11.113], [5.399, 0.698, 6.899], [3.32, 5.06, 10.838], [9.646, 2.522, 11.355], [8.831, 5.114, 12.039], [2.149, 7.678, 13.764], [10.136, 6.042, 12.119], [8.518, 3.501, 11.911], [5.242, 8.067, 8.957], [7.492, 3.516, 10.587], [2.268, 5.038, 13.919], [3.756, 8.474, 9.528], [8.5, 3.417, 5.415], [6.584, 8.789, 8.334], [5.06, 1.478, 13.406], [0.019, 6.205, 13.672], [1.533, 9.385, 7.354], [3.312, 3.668, 7.647], [7.314, 9.8, 9.383], [7.255, 0.239, 14.37], [0.505, 9.265, 9.747], [5.182, 1.82, 8.09], [1.368, 9.117, 13.942], [7.882, 2.934, 13.257], [4.635, 2.941, 13.886], [1.046, 8.33, 8.533], [0.905, 9.545, 12.403], [8.47, 9.552, 21.824], [4.972, 0.487, 23.351], [6.66, 0.317, 18.48], [1.269, 9.192, 16.761], [7.775, 9.238, 16.892], [5.147, 3.824, 17.098], [1.098, 9.312, 19.665], [4.883, 6.347, 19.955], [7.353, 0.643, 16.466], [10.217, 5.42, 21.543], [1.465, 4.3, 21.828], [3.22, 0.164, 21.54], [3.218, 5.411, 21.533], [5.367, 0.029, 16.245], [10.22, 0.169, 21.532], [1.628, 4.217, 19.663], [1.414, 5.21, 17.828], [6.719, 6.887, 22.925], [1.467, 0.486, 23.352], [10.229, 8.22, 17.46], [4.568, 0.268, 18.15], [1.465, 2.928, 23.302], [1.889, 6.965, 18.828], [0.547, 3.466, 17.019], [4.964, 2.929, 23.306], [6.598, 5.655, 19.209], [3.217, 2.885, 21.346], [5.507, 7.759, 17.928], [6.9, 2.267, 19.371], [8.466, 5.739, 23.358], [3.325, 4.45, 17.633], [10.12, 5.668, 18.517], [6.473, 5.263, 17.251], [8.016, 4.185, 19.654], [10.218, 8.142, 21.345], [6.718, 8.14, 21.342], [7.072, 8.823, 18.787], [10.219, 6.89, 22.93], [4.969, 5.738, 23.347], [3.225, 9.167, 17.546], [10.22, 2.893, 21.344], [5.374, 3.884, 19.269], [3.219, 6.884, 22.921], [3.219, 8.137, 21.337], [10.22, 1.636, 22.926], [6.72, 0.168, 21.534], [6.72, 1.634, 22.93], [3.064, 2.798, 19.226], [0.543, 0.347, 17.276], [8.47, 0.486, 23.352], [1.468, 9.551, 21.824], [3.219, 1.634, 22.93], [10.219, 7.549, 19.283], [6.627, 2.436, 17.304], [8.468, 8.181, 23.298], [3.717, 7.725, 19.288], [4.968, 8.179, 23.295], [8.471, 2.928, 23.3], [4.968, 4.296, 21.827], [6.72, 5.415, 21.536], [8.469, 4.303, 21.83], [6.624, 8.291, 11.468], [8.857, 1.71, 19.085], [8.829, 9.454, 19.681], [1.471, 8.18, 23.296], [4.97, 9.55, 21.824], [1.635, 1.52, 19.488], [10.478, 0.513, 19.2], [1.471, 5.738, 23.354], [2.28, 10.05, 14.899], [6.714, 2.889, 21.349], [3.664, 1.915, 17.378], [9.409, 1.168, 13.516], [8.751, 2.294, 9.725], [4.793, 8.338, 15.894], [8.066, 7.06, 19.07], [8.658, 5.337, 17.28], [9.068, 1.818, 15.808], [4.914, 9.369, 19.725], [7.447, 3.914, 14.826], [9.879, 3.565, 19.315], [2.774, 1.283, 15.748], [4.801, 1.553, 19.653], [9.136, 8.345, 15.984], [5.457, 3.561, 15.094]]}, "run_times": ["melt and quench of 2 cells with the learned potential PET-MAD, 64 runs (157 atoms): 3,296 to 5,521 s each on 4 vCPUs (AMD EPYC, Intel Xeon).", "r²SCAN relaxation, 126 runs (157 atoms): 100 to 691 s each on 16 vCPUs (AMD EPYC, Intel Xeon).", "HSE06 single point, 4 runs (157 atoms): 333 to 671 s each on 16 vCPUs (AMD EPYC, Intel Xeon)."]}